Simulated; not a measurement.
{"formula": "Ti5FeRu4", "space_group": "P4/mmm", "property": "electric field gradients and quadrupole couplings", "method": {"name": "r²SCAN", "program": "dft", "known_error": "In our tests on 74 crystals, none a known magnet or with a U, 83 quadrupole couplings lay typically 10% from the measured ones, but small ones can be far off, and in four salts with nearly degenerate d orbitals Fe's Mössbauer splittings were mostly 1.6 to 3 times too large."}, "notes": ["The gradients are those of the magnetic state, whose order, uneven filling of the orbitals or slight distortion can give a site a gradient or an asymmetry that the structure's symmetry forbids. An NQR line leaves out the hyperfine field of that order, which would split it.", "The remaining notes are on the crystal's structure and ground state.", "r²SCAN puts the magnetic metals Cr, Fe and Co too low in energy beside many of their compounds, so one that has been made can seem unstable, most of all where that element is among its competing phases.", "r²SCAN can give a metal moments that are too large, or that the real one lacks, and can choose the wrong order."], "caution": "Some of these results are doubtful; see the notes after them.", "structure": {"cell": {"a": 3.052, "c": 15.207}, "sites": [["Ti", "1a", 0, 0, 0], ["Ti", "2g", 0, 0, 0.2027], ["Ti", "2g", 0, 0, 0.4048], ["Fe", "1d", 0.5, 0.5, 0.5], ["Ru", "2h", 0.5, 0.5, 0.101], ["Ru", "2h", 0.5, 0.5, 0.3029]], "relaxed_in": "r²SCAN", "starting_structure": "a calculated one from the Alexandria database"}, "values": {"sites": null}, "ground_state": {"method": "r²SCAN", "program": "dft", "energy_above_hull_meV_per_atom": 4, "magnetic_order": "antiferromagnetic", "kind_of_order_is_decided_in_this_method": false}, "notes_on_the_results": {"notes": ["The gradients are for atoms at rest. Vzz is the tensor's principal value of largest size, in 10²¹ V/m², and η its asymmetry. C_Q is the size of eQVzz/h, for ⁴⁹Ti, which has spin 7/2 and Q = +247 mb (Stone, IAEA, INDC(NDS)-0833, 2021). A site's number counts its element's sites in the structure's order. None is given as a value, since a gradient at Ti didn't settle.", "The gradient at Ti1 didn't settle, since its Vzz of about +0.11 changes by 0.05 on a coarser mesh of k-points.", "The gradient at Ti2 didn't settle, since its Vzz of about +0.01 changes by 0.06 on a coarser mesh of k-points.", "At Ti3, Vzz = +0.27 along c (towards a neighbouring Ti) and η = 0, so ⁴⁹Ti has C_Q = 1.58 MHz and its highest NQR line at 0.339 MHz. A coarser mesh of k-points changes it by 16%.", "Vzz at other sites: Fe −0.98, Ru1 +0.61, Ru2 +0.52.", "At another element's site that isn't called unsure, a coarser mesh of k-points may change the gradient by up to a quarter, or by 0.04 × 10²¹ V/m² where it is small.", "The remaining notes are on the crystal's structure and ground state.", "The magnetic order is undecided, since the lowest states are too close to rank with confidence."]}, "run_times": {"this_property": ["r²SCAN single point with electric field gradients, 2 runs (20 atoms, spin-polarised): 2.0 min (324 k-points) and 2.9 min (900 k-points) on 16 vCPUs (AMD EPYC)."]}}